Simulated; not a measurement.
{"material": "HfNi₂Si₂ on β-Ga₂O₃(100)", "family": "contacts to zinc oxide and gallium oxide", "design": {"semiconductor": "beta-Ga2O3", "face": "(100)", "contact": "HfNi2Si2"}, "name": "HfNi₂Si₂ on β-Ga₂O₃(100)", "semiconductor": "beta-Ga2O3", "semiconductor_face": "(100)", "contact": "HfNi2Si2", "contact_structure": "relaxed from COD 1539240", "contact_space_group": "I4/mmm", "spin": "none, so any magnetic order is left out", "terminating_element": null, "segregated_element": null, "method": "Periodic cells of alternating semiconductor and contact, each with two interfaces and its own orientation of the contact, which takes the strain. The learned potential PET-MAD chose each cell's endings and arrangement. The DFT code then relaxed all but the semiconductor's middle in r²SCAN (PAW, 480 eV). A barrier joins r²SCAN's Fermi level to the bulk's HSE06 band edges through the electrostatic potential in that middle. It and the interface energy are means of the cell's two interfaces. The interface energy is against the bulk semiconductor and the strained contact, whose strain energy is the learned potential's, at the chemical potentials given, which are in the middle of any range that is left free, and against the pure element for any added atoms. That with no reservoir has each cell at the potentials that favour it least, of those that the two crystals allow. A relaxation has settled once its forces are under 0.12 eV/Å and the next step promises under 0.03 eV, or once they are under 0.35 eV/Å and two steps have gained under 0.03 eV.", "check_against_measurements": {"summary": "This method failed its comparison with measurements on such contacts. Against published electron barriers of 28 contacts on ZnO and β-Ga₂O₃, it was 0.57 eV off (root mean square), and 0.28 eV too low on average. The difference between two contacts was 0.75 eV off, which is worse than the 0.25 eV of predicting none, as it makes barriers vary with the metal far more than measured ones do. Compounds and interface energies are unchecked. That comparison came before the search was made to favour stoichiometric faces, and a rerun of most of its cases was still worse than predicting none. The calculated gaps of ZnO and β-Ga₂O₃ are only 2.50 and 4.19 eV, against a measured 3.35 (as quoted in Allen's thesis, University of Canterbury, 2008) and 4.88 (as quoted by Mock et al., Physical Review B 96, 245205, 2017), so hole barriers are probably too low. So these values are this method's, and aren't known to be a real contact's.", "properties": {}}, "notes": ["every interface is clean and at 0 K; the search lets the outer 3 to 4 Å of each crystal mix, which for a reactive metal can take up most or all of the contact, as that may be only 11 Å thick", "the search is short and can miss the lowest arrangement, and the barriers have no image lowering or band bending", "the k-mesh is shifted to leave out the zone's centre, so states at a band's very edge aren't sampled; a negative barrier means that the Fermi level lies in the band, and its size is rough", "in choosing the cells, any more or less O than a stoichiometric face has was priced at whichever end of the semiconductor's range of chemical potentials favours it least"], "caution": "Some of these results are doubtful; see the notes after them.", "electron_barrier_eV": 0.1, "hole_barrier_eV": 4.08, "hse06_band_gap_eV": 4.19, "interface_energy_J_per_m2": -0.66, "interface_energy_with_no_reservoir_J_per_m2": 2.48, "values_are": "means over the cells", "cells_without_a_result": 0, "barrier_standard_error_eV": 0.27, "barrier_standard_error_is": "from the 0.27 eV by which such a contact's cells usually scatter", "chemical_potentials_against_the_elements_eV": {"Ga": -2.61, "O": -1.74, "Hf": -1.29, "Ni": -0.65, "Si": -0.65}, "cells": [{"contact_face": "(001)", "contact_strains_percent": [3.2, -1.3], "area_angstrom2": 70.6, "formula": "Ga70Hf21Ni30O112Si30", "electron_barrier_eV": 0.1, "hole_barrier_eV": 4.08, "interface_energy_J_per_m2": -0.66, "rough_electron_barriers_at_the_semiconductors_upper_and_lower_faces_from_the_field_in_its_middle_eV": [-0.07, 0.28], "k_mesh": [4, 4, 1], "largest_force_eV_per_angstrom": 0.077, "relaxation_settled": true, "thickest_mixed_layer_angstrom": 1.2, "contact_atoms": 81, "contact_atoms_over_3.6_angstrom_from_the_semiconductors": 55, "structure_from_the_learned_potential": {"lattice_angstrom": [[6.077, 5.808, 0.0], [-6.077, 5.808, 0.0], [3.283, -0.989, 43.662]], "species": ["Ni", "Ni", "Ni", "Ni", "Ni", "Ni", "Ni", "Ni", "Ni", "Ni", "Si", "Si", "Si", "Si", "Si", "Hf", "Hf", "Hf", "Hf", "Hf", "O", "O", "O", "O", "Ga", "Ga", "O", "Ga", "O", "O", "Hf", "O", "O", "O", "O", "O", "O", "Ga", "Ga", "O", "Ga", "O", "Ga", "Ga", "Ga", "Ga", "Ga", "O", "O", "O", "O", "O", "O", "O", "O", "Ga", "Ga", "Ga", "Ga", "Ga", "Ga", "Ga", "Ga", "O", "O", "O", "O", "O", "O", "O", "O", "O", "O", "O", "O", "O", "O", "O", "O", "Ga", "Ga", "Ga", "Ga", "Ga", "Ga", "Ga", "Ga", "O", "O", "O", "O", "O", "O", "O", "O", "Ga", "Ga", "Ga", "Ga", "Ga", "Ga", "Ga", "Ga", "O", "O", "O", "O", "O", "O", "O", "O", "O", "O", "O", "O", "O", "O", "O", "O", "Ga", "Ga", "Ga", "Ga", "Ga", "Ga", "Ga", "Ga", "O", "O", "O", "O", "O", "O", "O", "O", "Ga", "Ga", "Ga", "Ga", "Ga", "Ga", "Ga", "Ga", "O", "O", "O", "O", "O", "O", "O", "O", "O", "O", "O", "O", "O", "O", "O", "Ga", "O", "Ga", "Ga", "Ga", "Ga", "Ga", "Ga", "Ga", "O", "O", "O", "O", "O", "O", "O", "O", "Ga", "Ga", "Ga", "Ga", "Ga", "Ga", "O", "Ga", "O", "Ga", "O", "O", "O", "O", "O", "O", "Ga", "O", "O", "O", "O", "O", "Hf", "Ga", "Ga", "O", "O", "O", "Hf", "O", "Hf", "Hf", "Hf", "Si", "Si", "Si", "Si", "Si", "Ni", "Ni", "Ni", "Ni", "Ni", "Ni", "Ni", "Ni", "Ni", "Ni", "Si", "Si", "Si", "Si", "Si", "Hf", "Hf", "Hf", "Hf", "Hf", "Si", "Si", "Si", "Si", "Si", "Ni", "Ni", "Ni", "Ni", "Ni", "Ni", "Ni", "Ni", "Ni", "Ni", "Si", "Si", "Si", "Si", "Si", "Hf", "Hf", "Hf", "Hf", "Hf", "Si", "Si", "Si", "Si", "Si"], "cartesian_positions_angstrom": [[1.243, 10.162, -17.158], [-1.198, 3.138, -17.147], [-3.625, 7.812, -17.099], [1.19, 4.336, -17.107], [-0.001, 6.641, -17.048], [3.69, 5.507, -17.024], [2.523, 7.806, -17.035], [-1.193, 8.962, -17.022], [0.041, 0.835, -17.017], [-2.428, 5.511, -16.993], [2.982, 3.767, -15.856], [0.739, 8.417, -15.829], [-0.638, 4.814, -15.788], [-4.248, 6.106, -15.76], [4.34, 7.252, -15.73], [0.662, 2.703, -14.914], [-3.058, 3.755, -14.869], [-0.508, 10.577, -14.756], [1.704, 6.05, -14.722], [-1.534, 7.268, -14.65], [-1.381, 9.057, -13.654], [0.056, 6.44, -13.487], [-2.578, 5.824, -13.35], [3.054, 5.83, -13.207], [2.797, 3.795, -13.142], [-4.369, 6.672, -13.107], [5.983, 5.867, -13.114], [4.454, 7.184, -13.058], [-2.686, 3.102, -12.992], [-0.131, 2.809, -12.929], [-0.863, 4.756, -12.75], [0.789, 4.569, -11.324], [-4.567, 7.178, -11.187], [-1.526, 1.592, -11.084], [1.526, 7.505, -11.052], [1.493, 10.026, -11.016], [-1.368, 7.39, -10.988], [-2.751, 8.723, -10.929], [-3.113, 2.989, -10.902], [-1.73, 4.377, -10.926], [0.158, 2.742, -10.877], [-1.306, 10.016, -10.865], [0.087, 8.721, -10.704], [1.422, 5.895, -10.156], [4.547, 5.807, -10.014], [-4.589, 5.722, -9.989], [-1.543, 5.912, -9.864], [2.95, 5.778, -9.129], [0.057, 2.904, -9.004], [-3.026, 8.686, -9.004], [-0.017, 0.148, -8.986], [-3.102, 5.909, -8.947], [0.02, 5.894, -8.95], [-3.018, 2.875, -8.944], [0.043, 8.699, -8.814], [-1.484, 2.919, -7.918], [1.559, 2.913, -7.891], [-1.528, 8.734, -7.857], [1.582, 8.722, -7.816], [3.02, 5.752, -7.074], [-0.006, 11.564, -7.04], [0.016, 5.729, -7.03], [-3.042, 5.745, -7.01], [-1.507, 4.529, -7.052], [4.533, 4.562, -7.058], [1.533, 4.51, -7.01], [-4.554, 4.544, -6.992], [4.555, 7.155, -6.932], [-4.562, 7.164, -6.891], [-1.537, 7.151, -6.895], [1.552, 7.128, -6.881], [-3.034, 5.958, -5.062], [-0.006, 0.15, -5.077], [-0.002, 5.956, -5.076], [3.05, 5.956, -5.076], [-3.038, 8.578, -4.931], [0.0, 2.77, -4.931], [0.0, 8.578, -4.931], [3.038, 8.578, -4.931], [-1.519, 7.369, -4.864], [1.519, 1.561, -4.864], [1.519, 7.369, -4.864], [-1.519, 1.561, -4.864], [-3.038, 4.38, -4.054], [0.0, 10.188, -4.054], [0.0, 4.38, -4.054], [3.038, 4.38, -4.054], [-1.519, 4.423, -3.02], [-4.557, 4.423, -3.02], [1.519, 4.423, -3.02], [4.557, 4.423, -3.02], [-1.519, 7.234, -2.931], [-4.557, 7.234, -2.931], [1.519, 7.234, -2.931], [4.557, 7.234, -2.931], [0.0, 7.276, -1.897], [-3.038, 7.276, -1.897], [3.038, 7.276, -1.897], [0.0, 1.469, -1.897], [-1.519, 4.288, -1.087], [1.519, 10.096, -1.087], [1.519, 4.288, -1.087], [-1.519, 10.096, -1.087], [0.0, 3.079, -1.02], [-3.038, 3.079, -1.02], [3.038, 3.079, -1.02], [0.0, 8.886, -1.02], [0.0, 5.69, -0.913], [-3.038, 5.69, -0.913], [3.038, 5.69, -0.913], [0.0, 11.498, -0.913], [-1.519, 4.504, 0.913], [-4.557, 4.504, 0.913], [1.519, 4.504, 0.913], [4.557, 4.504, 0.913], [-1.519, 7.116, 1.02], [-4.557, 7.116, 1.02], [1.519, 7.116, 1.02], [4.557, 7.116, 1.02], [0.0, 5.907, 1.087], [-3.038, 5.907, 1.087], [3.038, 5.907, 1.087], [0.0, 0.099, 1.087], [-1.519, 2.918, 1.897], [1.519, 8.726, 1.897], [1.519, 2.918, 1.897], [-1.519, 8.726, 1.897], [0.0, 2.961, 2.931], [-3.038, 2.961, 2.931], [3.038, 2.961, 2.931], [0.0, 8.769, 2.931], [0.0, 5.772, 3.02], [-3.038, 5.772, 3.02], [3.038, 5.772, 3.02], [0.0, 11.58, 3.02], [1.519, 5.814, 4.054], [-1.519, 5.814, 4.054], [4.557, 5.814, 4.054], [-4.557, 5.814, 4.054], [0.0, 2.826, 4.864], [3.038, 8.634, 4.864], [-3.038, 8.634, 4.864], [0.0, 8.634, 4.864], [1.519, 1.616, 4.931], [-1.519, 1.616, 4.931], [-1.519, 7.424, 4.931], [1.519, 7.424, 4.931], [1.519, 4.238, 5.085], [-1.515, 4.238, 5.077], [-1.518, 10.051, 5.083], [1.516, 10.049, 5.073], [3.029, 3.044, 6.905], [-0.01, 8.857, 6.913], [-3.026, 3.043, 6.921], [0.006, 3.044, 6.926], [-3.023, 5.653, 7.04], [0.026, 5.66, 7.047], [3.019, 5.677, 7.046], [-4.562, 4.462, 6.995], [-0.032, 11.464, 7.106], [-1.496, 4.449, 7.024], [4.521, 4.456, 7.036], [1.525, 4.443, 7.065], [-3.041, 7.28, 7.864], [0.03, 7.28, 7.875], [3.047, 7.279, 7.918], [-0.025, 1.487, 7.926], [1.519, 10.117, 8.922], [-1.506, 7.272, 8.939], [-4.545, 7.268, 8.958], [1.52, 7.358, 9.0], [-1.453, 4.349, 9.0], [-1.624, 10.092, 8.998], [-1.535, 1.548, 9.026], [1.542, 4.29, 9.064], [-3.029, 4.352, 9.864], [-0.037, 10.253, 9.829], [0.03, 4.323, 10.066], [3.021, 4.327, 10.151], [-1.519, 7.101, 10.797], [-4.59, 7.11, 10.865], [-0.018, 0.105, 10.924], [1.587, 7.264, 10.911], [3.029, 5.992, 10.996], [4.569, 7.133, 10.99], [-3.027, 5.811, 11.04], [0.083, 5.942, 11.042], [-0.051, 8.789, 10.994], [-3.052, 8.452, 11.09], [0.005, 2.763, 11.1], [2.99, 8.777, 11.151], [-2.979, 4.078, 12.714], [-1.299, 7.282, 12.75], [1.222, 7.54, 12.845], [1.432, 1.491, 12.869], [-1.451, 1.541, 12.931], [-1.21, 4.468, 13.014], [-0.079, 9.184, 12.975], [-0.009, 2.875, 13.101], [-2.936, 8.097, 13.1], [-4.682, 4.735, 13.232], [1.382, 4.286, 13.267], [4.106, 3.976, 13.271], [0.178, 5.916, 13.454], [-3.095, 3.182, 14.368], [-4.765, 6.275, 14.77], [4.092, 7.319, 14.87], [2.717, 4.201, 14.93], [-2.353, 7.456, 15.601], [0.204, 2.813, 15.774], [5.219, 5.056, 15.848], [1.558, 6.383, 15.83], [-3.352, 3.83, 15.892], [-0.446, 6.846, 16.706], [-2.819, 5.697, 16.949], [2.027, 2.202, 17.018], [0.93, 10.276, 17.048], [-1.626, 9.11, 17.025], [3.358, 5.677, 17.129], [-1.54, 3.342, 17.116], [0.885, 4.561, 17.062], [-0.311, 1.029, 17.142], [2.146, 7.986, 17.246], [0.198, 8.49, 18.231], [-0.959, 5.189, 18.224], [3.971, 7.417, 18.382], [2.678, 3.913, 18.301], [-4.565, 6.241, 18.304], [5.139, 5.06, 19.429], [-2.188, 7.416, 19.428], [-3.376, 3.931, 19.45], [1.488, 6.233, 19.449], [0.281, 2.786, 19.462], [0.256, 8.554, 20.548], [-0.955, 5.104, 20.542], [3.925, 7.406, 20.649], [2.706, 3.922, 20.592], [-4.594, 6.25, 20.592], [-1.544, 9.148, 21.792], [-2.767, 5.665, 21.786], [2.076, 7.992, 21.786], [0.869, 4.515, 21.776], [-0.325, 1.017, 21.815], [0.873, 10.299, 21.84], [-0.343, 6.826, 21.848], [-1.543, 3.367, 21.86], [3.305, 5.655, 21.874], [2.092, 2.185, 21.859], [5.138, 5.078, 23.069], [-2.161, 7.406, 23.052], [-3.381, 3.922, 23.056], [1.478, 6.25, 23.059], [0.275, 2.774, 23.059], [3.911, 7.404, 24.208], [2.703, 3.931, 24.205], [-4.599, 6.238, 24.205], [0.267, 8.569, 24.215], [-0.945, 5.085, 24.206], [5.137, 5.096, 25.367], [-2.161, 7.381, 25.337], [-3.403, 3.923, 25.351], [1.485, 6.239, 25.346], [0.277, 2.779, 25.348]]}, "structure_relaxed_in_r2scan": {"lattice_angstrom": [[6.077, 5.808, 0.0], [-6.077, 5.808, 0.0], [3.297, -1.015, 43.61]], "species": ["Ni", "Ni", "Ni", "Ni", "Ni", "Ni", "Ni", "Ni", "Ni", "Ni", "Si", "Si", "Si", "Si", "Si", "Hf", "Hf", "Hf", "Hf", "Hf", "O", "O", "O", "O", "Ga", "Ga", "O", "Ga", "O", "O", "Hf", "O", "O", "O", "O", "O", "O", "Ga", "Ga", "O", "Ga", "O", "Ga", "Ga", "Ga", "Ga", "Ga", "O", "O", "O", "O", "O", "O", "O", "O", "Ga", "Ga", "Ga", "Ga", "Ga", "Ga", "Ga", "Ga", "O", "O", "O", "O", "O", "O", "O", "O", "O", "O", "O", "O", "O", "O", "O", "O", "Ga", "Ga", "Ga", "Ga", "Ga", "Ga", "Ga", "Ga", "O", "O", "O", "O", "O", "O", "O", "O", "Ga", "Ga", "Ga", "Ga", "Ga", "Ga", "Ga", "Ga", "O", "O", "O", "O", "O", "O", "O", "O", "O", "O", "O", "O", "O", "O", "O", "O", "Ga", "Ga", "Ga", "Ga", "Ga", "Ga", "Ga", "Ga", "O", "O", "O", "O", "O", "O", "O", "O", "Ga", "Ga", "Ga", "Ga", "Ga", "Ga", "Ga", "Ga", "O", "O", "O", "O", "O", "O", "O", "O", "O", "O", "O", "O", "O", "O", "O", "Ga", "O", "Ga", "Ga", "Ga", "Ga", "Ga", "Ga", "Ga", "O", "O", "O", "O", "O", "O", "O", "O", "Ga", "Ga", "Ga", "Ga", "Ga", "Ga", "O", "Ga", "O", "Ga", "O", "O", "O", "O", "O", "O", "Ga", "O", "O", "O", "O", "O", "Hf", "Ga", "Ga", "O", "O", "O", "Hf", "O", "Hf", "Hf", "Hf", "Si", "Si", "Si", "Si", "Si", "Ni", "Ni", "Ni", "Ni", "Ni", "Ni", "Ni", "Ni", "Ni", "Ni", "Si", "Si", "Si", "Si", "Si", "Hf", "Hf", "Hf", "Hf", "Hf", "Si", "Si", "Si", "Si", "Si", "Ni", "Ni", "Ni", "Ni", "Ni", "Ni", "Ni", "Ni", "Ni", "Ni", "Si", "Si", "Si", "Si", "Si", "Hf", "Hf", "Hf", "Hf", "Hf", "Si", "Si", "Si", "Si", "Si"], "cartesian_positions_angstrom": [[1.232, 10.175, -17.208], [-1.204, 3.14, -17.132], [-3.641, 7.799, -17.065], [1.158, 4.358, -17.092], [-0.02, 6.661, -16.991], [3.73, 5.565, -17.003], [2.529, 7.819, -16.942], [-1.191, 8.989, -17.043], [0.027, 0.87, -16.991], [-2.439, 5.522, -16.965], [3.002, 3.798, -15.958], [0.722, 8.474, -15.83], [-0.661, 4.83, -15.787], [-4.281, 6.077, -15.762], [4.35, 7.288, -15.679], [0.694, 2.754, -14.859], [-3.082, 3.837, -14.801], [-0.517, 10.612, -14.739], [1.685, 6.029, -14.712], [-1.543, 7.341, -14.622], [-1.49, 9.127, -13.672], [0.031, 6.499, -13.49], [-2.549, 5.809, -13.318], [3.023, 5.845, -13.171], [2.715, 3.863, -13.068], [-4.366, 6.654, -13.121], [5.993, 5.859, -13.051], [4.462, 7.181, -13.092], [-2.752, 3.05, -12.943], [-0.156, 2.8, -12.872], [-0.798, 4.801, -12.788], [0.81, 4.587, -11.281], [-4.556, 7.217, -11.115], [-1.535, 1.584, -11.042], [1.519, 7.512, -10.977], [1.498, 10.026, -10.947], [-1.37, 7.386, -10.929], [-2.776, 8.695, -10.917], [-3.104, 2.986, -10.967], [-1.686, 4.33, -10.916], [0.119, 2.756, -10.891], [-1.312, 9.996, -10.816], [0.086, 8.729, -10.676], [1.435, 5.894, -10.123], [4.55, 5.808, -10.025], [-4.587, 5.747, -9.972], [-1.533, 5.865, -9.879], [2.966, 5.78, -9.08], [0.05, 2.901, -8.979], [-3.029, 8.691, -8.958], [-0.022, 0.117, -8.95], [-3.084, 5.886, -8.923], [0.016, 5.881, -8.916], [-3.014, 2.888, -8.924], [0.044, 8.702, -8.772], [-1.487, 2.924, -7.922], [1.548, 2.918, -7.887], [-1.532, 8.737, -7.851], [1.594, 8.731, -7.816], [3.024, 5.748, -7.082], [-0.007, 11.554, -7.036], [0.015, 5.726, -7.024], [-3.037, 5.74, -7.01], [-1.506, 4.518, -6.994], [4.532, 4.55, -6.99], [1.532, 4.508, -6.967], [-4.55, 4.54, -6.939], [4.556, 7.159, -6.896], [-4.564, 7.165, -6.861], [-1.536, 7.15, -6.856], [1.554, 7.132, -6.852], [-3.034, 5.966, -5.027], [-0.004, 0.158, -5.039], [0.001, 5.964, -5.039], [3.049, 5.965, -5.037], [-3.038, 8.578, -4.931], [0.0, 2.77, -4.931], [0.0, 8.578, -4.931], [3.038, 8.578, -4.931], [-1.519, 7.369, -4.864], [1.519, 1.561, -4.864], [1.519, 7.369, -4.864], [-1.519, 1.561, -4.864], [-3.038, 4.38, -4.054], [0.0, 10.188, -4.054], [0.0, 4.38, -4.054], [3.038, 4.38, -4.054], [-1.519, 4.423, -3.02], [-4.557, 4.423, -3.02], [1.519, 4.423, -3.02], [4.557, 4.423, -3.02], [-1.519, 7.234, -2.931], [-4.557, 7.234, -2.931], [1.519, 7.234, -2.931], [4.557, 7.234, -2.931], [0.0, 7.276, -1.897], [-3.038, 7.276, -1.897], [3.038, 7.276, -1.897], [0.0, 1.469, -1.897], [-1.519, 4.288, -1.087], [1.519, 10.096, -1.087], [1.519, 4.288, -1.087], [-1.519, 10.096, -1.087], [0.0, 3.079, -1.02], [-3.038, 3.079, -1.02], [3.038, 3.079, -1.02], [0.0, 8.886, -1.02], [0.0, 5.69, -0.913], [-3.038, 5.69, -0.913], [3.038, 5.69, -0.913], [0.0, 11.498, -0.913], [-1.519, 4.504, 0.913], [-4.557, 4.504, 0.913], [1.519, 4.504, 0.913], [4.557, 4.504, 0.913], [-1.519, 7.116, 1.02], [-4.557, 7.116, 1.02], [1.519, 7.116, 1.02], [4.557, 7.116, 1.02], [0.0, 5.907, 1.087], [-3.038, 5.907, 1.087], [3.038, 5.907, 1.087], [0.0, 0.099, 1.087], [-1.519, 2.918, 1.897], [1.519, 8.726, 1.897], [1.519, 2.918, 1.897], [-1.519, 8.726, 1.897], [0.0, 2.961, 2.931], [-3.038, 2.961, 2.931], [3.038, 2.961, 2.931], [0.0, 8.769, 2.931], [0.0, 5.772, 3.02], [-3.038, 5.772, 3.02], [3.038, 5.772, 3.02], [0.0, 11.58, 3.02], [1.519, 5.814, 4.054], [-1.519, 5.814, 4.054], [4.557, 5.814, 4.054], [-4.557, 5.814, 4.054], [0.0, 2.826, 4.864], [3.038, 8.634, 4.864], [-3.038, 8.634, 4.864], [0.0, 8.634, 4.864], [1.519, 1.616, 4.931], [-1.519, 1.616, 4.931], [-1.519, 7.424, 4.931], [1.519, 7.424, 4.931], [1.518, 4.231, 5.05], [-1.518, 4.232, 5.043], [-1.524, 10.043, 5.049], [1.516, 10.043, 5.041], [3.032, 3.052, 6.869], [-0.009, 8.858, 6.867], [-3.036, 3.044, 6.877], [0.001, 3.045, 6.882], [-3.028, 5.667, 6.987], [0.021, 5.673, 6.994], [3.016, 5.686, 7.002], [-4.57, 4.472, 7.004], [-0.034, 11.485, 7.01], [-1.502, 4.455, 7.03], [4.526, 4.466, 7.052], [1.522, 4.449, 7.077], [-3.04, 7.285, 7.865], [0.031, 7.284, 7.875], [3.033, 7.28, 7.923], [-0.036, 1.479, 7.917], [1.494, 10.131, 8.907], [-1.504, 7.297, 8.901], [-4.555, 7.29, 8.903], [1.512, 7.377, 8.974], [-1.473, 4.34, 8.964], [-1.597, 10.117, 8.983], [-1.543, 1.554, 8.98], [1.536, 4.308, 9.027], [-3.046, 4.368, 9.864], [-0.034, 10.216, 9.913], [0.017, 4.337, 10.056], [3.021, 4.34, 10.136], [-1.513, 7.141, 10.798], [-4.584, 7.14, 10.846], [-0.02, 0.157, 10.842], [1.546, 7.276, 10.948], [3.014, 6.023, 10.923], [4.566, 7.146, 10.998], [-3.031, 5.873, 10.925], [0.063, 5.964, 10.957], [-0.038, 8.786, 11.072], [-3.052, 8.476, 11.015], [-0.001, 2.777, 11.052], [2.966, 8.78, 11.123], [-2.986, 3.994, 12.744], [-1.324, 7.246, 12.718], [1.204, 7.475, 12.863], [1.446, 1.491, 12.812], [-1.47, 1.573, 12.898], [-1.237, 4.452, 12.98], [-0.092, 9.136, 13.193], [-0.004, 2.862, 13.117], [-2.934, 8.077, 13.113], [-4.684, 4.705, 13.141], [1.361, 4.284, 13.24], [4.085, 3.98, 13.2], [0.149, 5.886, 13.545], [-3.157, 3.122, 14.376], [-4.781, 6.232, 14.735], [4.089, 7.282, 14.88], [2.73, 4.19, 14.903], [-2.328, 7.459, 15.586], [0.211, 2.794, 15.767], [5.27, 5.003, 15.812], [1.567, 6.347, 15.852], [-3.346, 3.815, 15.898], [-0.43, 6.846, 16.7], [-2.806, 5.7, 16.894], [2.035, 2.202, 16.986], [0.954, 10.256, 17.056], [-1.623, 9.098, 17.019], [3.4, 5.65, 17.092], [-1.531, 3.312, 17.093], [0.879, 4.53, 17.053], [-0.283, 0.998, 17.128], [2.171, 7.953, 17.247], [0.22, 8.481, 18.211], [-0.958, 5.172, 18.186], [3.998, 7.391, 18.361], [2.685, 3.907, 18.278], [-4.536, 6.23, 18.277], [5.163, 5.047, 19.392], [-2.161, 7.407, 19.39], [-3.346, 3.912, 19.426], [1.509, 6.224, 19.415], [0.3, 2.767, 19.436], [0.269, 8.545, 20.54], [-0.939, 5.097, 20.522], [3.937, 7.394, 20.645], [2.725, 3.914, 20.581], [-4.57, 6.243, 20.584], [-1.529, 9.149, 21.767], [-2.742, 5.663, 21.753], [2.082, 7.976, 21.759], [0.883, 4.51, 21.733], [-0.31, 1.004, 21.785], [0.881, 10.293, 21.808], [-0.328, 6.815, 21.825], [-1.526, 3.361, 21.839], [3.315, 5.646, 21.866], [2.109, 2.18, 21.845], [5.153, 5.071, 23.048], [-2.139, 7.402, 23.008], [-3.374, 3.921, 23.002], [1.482, 6.239, 23.032], [0.29, 2.766, 23.014], [3.927, 7.39, 24.187], [2.7, 3.925, 24.199], [-4.586, 6.225, 24.173], [0.285, 8.569, 24.21], [-0.927, 5.081, 24.161], [5.148, 5.107, 25.368], [-2.146, 7.372, 25.308], [-3.387, 3.933, 25.31], [1.491, 6.226, 25.331], [0.292, 2.753, 25.321]]}}], "notes_on_the_results": {"notes": ["in cell 1 one or more of the contact's atoms have at least four O neighbours, as in their oxide, which the mixed layer's thickness can miss; the barrier is that of this reacted interface", "in cell 1 the two interfaces together hold much more O than the semiconductor's formula gives, as the search could add and remove atoms; a real contact with less O to draw on could have another barrier", "at electron barriers under 0.31 eV the Fermi level is inside r²SCAN's own conduction band, whose electrons may hold the barrier up", "a negative interface energy may mean that the two crystals gain by reacting, or may come from where a free chemical potential was put in its range. The barrier is that of the arrangements found, and another search could give a different one", "the search could add or remove atoms at the chemical potentials given, as if from a reservoir, and the interface energy includes what that gained; had the two crystals been their only source, with pure elements left over, the same cells would give 2.48 J/m², or less if those elements reacted in turn", "the valence edge is the highest level on the k-mesh, without spin–orbit coupling, so the gap and the hole barrier may be a little over this method's converged values"]}, "run_times": ["structure search with the learned potential PET-MAD, 2 runs (183 to 263 atoms): 939 to 1,244 s each on 16 vCPUs (AMD EPYC).", "r²SCAN relaxation (263 atoms): 1,286 s on 16 vCPUs (Intel Xeon).", "r²SCAN single point (263 atoms): 1,039 s on 60 vCPUs (AMD EPYC)."]}